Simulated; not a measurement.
{"formula": "NbRhGa", "space_group": "P-6m2", "property": "plasma frequency and Fermi velocity", "method": {"name": "r²SCAN", "program": "The DFT code and BoltzTraP2 26.3.1", "known_error": "In our tests on 28 metals, its plasma frequencies missed the measured ones by 13% in the median and were mostly too high, most of all in the magnets Fe and FeSn, at 1.7 and 2.6 times the measured."}, "notes": ["BoltzTraP2 interpolated the bands from 324 irreducible k-points. The sums over the Fermi surface are at 300 K, without spin–orbit coupling. The plasma frequency is Drude's, unscreened. All electrons are taken to have one mean free path λ, which isn't calculated. Correlations that make electrons heavier are left out."], "caution": "The crystal's structure or ground state is in some doubt; see the notes after the results.", "structure": {"cell": {"a": 4.323, "c": 2.829}, "sites": [["Nb", "1a", 0, 0, 0], ["Rh", "1d", "1/3", "2/3", 0.5], ["Ga", "1f", "2/3", "1/3", 0.5]], "relaxed_in": "r²SCAN", "starting_structure": "a calculated one from the Alexandria database"}, "values": {"plasma_frequency_eV": 5.68, "rms_fermi_velocity_1e5_m_per_s": 6.79, "resistivity_times_mean_free_path_1e-16_ohm_m2": 10.4, "lowest_plasma_frequency_eV": 4.69, "highest_plasma_frequency_eV": 7.26, "resistivity_times_mean_free_path_along_best_axis_1e-16_ohm_m2": 6.37, "resistivity_times_mean_free_path_along_worst_axis_1e-16_ohm_m2": 15.4}, "ground_state": {"method": "r²SCAN", "program": "dft", "energy_above_hull_meV_per_atom": 54, "magnetic_order": "none"}, "notes_on_the_results": {"notes": ["The plasma frequency is 4.69 eV in the ab plane and 7.26 along c, with a root mean square of 5.68. On their own k-mesh, these sums have 0.41 states per eV and atom at the Fermi level.", "The resistivity times λ is 15.4 × 10⁻¹⁶ Ω m² in the ab plane and 6.37 along c, with a harmonic mean of 10.4.", "The remaining notes are on the crystal's structure and ground state.", "The crystal lies 54 meV per atom above another structure of this formula, one from OQMD in space group P6_3/mmc."]}, "run_times": {"this_property": ["r²SCAN single point with band energies, 3 runs (3 atoms, 1,134 k-points): from 9 s (bands at 144 k-points) to 11 s (bands at 320 k-points) on 4 vCPUs (Intel Xeon), summing to 29 s.", "BoltzTraP2, band interpolation and Boltzmann transport, 2 runs (3 atoms, 4 bands): 7 s (144 irreducible k-points) and 7 s (324 irreducible k-points) on 4 vCPUs (AMD EPYC).", "Together these used 2.9 vCPU-minutes."]}}